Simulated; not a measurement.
{"formula": "Ca12Al14O33", "space_group": "I-4", "property": "relaxed structure and ground state", "method": {"name": "r²SCAN", "program": "ABINIT 10.8.3", "in_general": "The crystal is relaxed with density functional theory in ABINIT, a plane-wave PAW code, using r²SCAN, a meta-GGA functional, with spin. DFT starts from a learned potential's guess (PET-MAD or PET-OMat) where that lies near the starting structure, and from the starting structure too where the guess goes far. A few collinear magnetic orders are tried wherever a moment survives, and the relaxation keeps the starting symmetry unless such an order lowers it. All this is at 0 K, for perfectly ordered crystals, without zero-point energy, spin–orbit coupling, a Hubbard U or long-range dispersion forces. ABINIT's PAW files are the JTH set, which was made with PBE.", "caveats": ["With this program's PAW files, the formation energies of some oxides, nitrides and fluorides lay 0.04 to 0.07 eV per atom from another program's in tests.", "The real crystal has an extra oxide ion in a sixth of its cages, at random. This is an ordered model of it."]}, "structure": {"cell": {"a": 12.003, "c": 11.904}, "sites": [["Ca", "4e", 0, 0, 0.3213], ["Ca", "4f", 0, 0.5, 0.5145], ["Ca", "8g", 0.1113, 0.2467, 0.1226], ["Ca", "8g", 0.1353, 0.7543, 0.6232], ["Al", "2a", 0, 0, 0], ["Al", "2c", 0, 0.5, 0.25], ["Al", "8g", 0.0164, 0.7691, 0.8565], ["Al", "8g", 0.0182, 0.7303, 0.3924], ["Al", "8g", 0.126, 0.2504, 0.6256], ["O", "2b", 0, 0, 0.5], ["O", "8g", 0.0353, 0.1918, 0.7231], ["O", "8g", 0.0374, 0.3081, 0.5248], ["O", "8g", 0.0584, 0.5971, 0.3411], ["O", "8g", 0.0594, 0.8931, 0.9209], ["O", "8g", 0.0677, 0.3182, 0.9362], ["O", "8g", 0.069, 0.1938, 0.3067], ["O", "8g", 0.1473, 0.7114, 0.8158], ["O", "8g", 0.1534, 0.7796, 0.4275]], "relaxed_in": "r²SCAN", "starting_structure": "a calculated one from the Alexandria database", "before_relaxation": {"space_group": "I-4", "cell": {"a": 12.117, "c": 12.015}, "sites": [["Ca", "4e", 0, 0, 0.3227], ["Ca", "4f", 0, 0.5, 0.5141], ["Ca", "8g", 0.1116, 0.2468, 0.1232], ["Ca", "8g", 0.1354, 0.7535, 0.6234], ["Al", "2a", 0, 0, 0], ["Al", "2c", 0, 0.5, 0.25], ["Al", "8g", 0.0167, 0.7694, 0.857], ["Al", "8g", 0.0179, 0.7304, 0.3927], ["Al", "8g", 0.1258, 0.2504, 0.6257], ["O", "2b", 0, 0, 0.5], ["O", "8g", 0.0352, 0.1921, 0.7234], ["O", "8g", 0.037, 0.3082, 0.5253], ["O", "8g", 0.0578, 0.5972, 0.3412], ["O", "8g", 0.0599, 0.8933, 0.9209], ["O", "8g", 0.0672, 0.3179, 0.9366], ["O", "8g", 0.0697, 0.1941, 0.3074], ["O", "8g", 0.1475, 0.7116, 0.8161], ["O", "8g", 0.1533, 0.7797, 0.4272]]}}, "values": {"volume_Å3_per_atom": 14.53, "density_g_per_cm3": 2.69, "formation_energy_eV_per_atom": -3.287, "band_gap_eV": 2.25, "least_direct_gap_eV": 2.25, "magnetic_order": "none"}, "notes_on_the_results": {"notes": ["Relaxed Ca₁₂Al₁₄O₃₃: space group I-4, 59 atoms in the primitive cell, 14.53 Å³ per atom, 2.69 g/cm³", "Neighbours: Ca1 has 5 O (1 at 2.13, 2 at 2.40 and 2 at 2.48 Å) [distorted CaO₅ square pyramid; 2 more O at 3.24 Å]. Ca2, Ca3 and Ca4 have 6 O at 2.31 to 2.55 Å [distorted CaO₆ trigonal prism]. Al1, Al2, Al3, Al4 and Al5 have 4 O at 1.72 to 1.78 Å [AlO₄ tetrahedron, angles 98 to 121°]. O1 has 2 Ca at 2.13 Å (180° apart). O2, O3, O4, O8 and O9 have 2 Al at 1.74 to 1.78 Å (135 to 138° apart) and 2 Ca at 2.35 to 2.55 Å. O5 has 2 Al at 1.74 and 1.75 Å (138° apart) and 1 Ca at 2.31 Å. O6 and O7 have 1 Al at 1.72 to 1.74 Å and 3 Ca at 2.34 to 2.48 Å. The shortest Ca–Al distance is 3.10 Å, Al–Al 3.25 Å and Ca–Ca 3.43 Å.", "Formation energy: −3.287 eV per atom, from fcc Ca (space group Fm-3m), fcc Al (space group Fm-3m) and O₂ molecules.", "Magnetism: no moments survive from a start with parallel spins.", "Band gap (r²SCAN): 2.25 eV, direct, at Γ."]}, "run_times": {"this_calculation": ["The learned potential PET-MAD, first guess at the structure, which DFT may not use (59 atoms): 22 s on 4 vCPUs (AMD EPYC).", "ABINIT, r²SCAN single point, 2 runs (59 atoms): 14 min (3×3×3 k-mesh) and 33 min (2×2×2 k-mesh, spin-polarised, light settings) on 16 vCPUs (AMD EPYC).", "The learned potential PET-OMat, finite-difference Hessian to precondition DFT's relaxation (59 atoms): 23 s on 4 vCPUs (AMD EPYC).", "ABINIT, r²SCAN relaxation (59 atoms, 2×2×2 k-mesh, 2 steps): 25 min on 16 vCPUs (AMD EPYC).", "ABINIT, r²SCAN single point with band energies (59 atoms, 16 k-points, bands at 17 k-points): 18 min on 16 vCPUs (AMD EPYC).", "Together these used 24 vCPU-hours."]}}